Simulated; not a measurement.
{"formula": "ScHfZr4Ge4", "space_group": "P4/m", "property": "electric field gradients and quadrupole couplings", "method": {"name": "r²SCAN", "program": "dft", "known_error": "In our tests on 74 crystals, none a known magnet or with a U, 83 quadrupole couplings lay typically 10% from the measured ones, but small ones can be far off, and in four salts with nearly degenerate d orbitals Fe's Mössbauer splittings were mostly 1.6 to 3 times too large."}, "notes": ["The gradients are for atoms at rest. Vzz is the tensor's principal value of largest size. A coupling is the size of eQVzz/h, for the isotope's tabulated quadrupole moment Q (Stone, IAEA, INDC(NDS)-0833, 2021).", "Spin–orbit coupling is left out, which can move the gradients at and beside Hf. In our tests it moved some heavy elements' by next to nothing, and Bi's in Bi₂Se₃ by over half.", "The gradients are those of the magnetic state, whose order, uneven filling of the orbitals or slight distortion can give a site a gradient or an asymmetry that the structure's symmetry forbids. Where it makes a site's atoms differ, the largest is given. An NQR line leaves out the hyperfine field of that order, which would split it."], "caution": "Some of these results are doubtful; see the notes after them.", "structure": {"cell": {"a": 7.174, "c": 3.773}, "sites": [["Sc", "1a", 0, 0, 0], ["Hf", "1c", 0.5, 0.5, 0], ["Zr", "4k", 0.1722, 0.3352, 0.5], ["Ge", "4j", 0.1303, 0.6317, 0]], "relaxed_in": "r²SCAN", "starting_structure": "a calculated one, made by putting other elements into a structure from the Materials Project or the Crystallography Open Database and relaxing it with the learned potential PET-OMat"}, "values": {"sites": {"Sc": {"Vzz_1e21_V_per_m2": 0.26, "asymmetry": 0.0, "Vzz_axis": "along c", "isotope": "45Sc", "quadrupole_coupling_size_MHz": 1.37, "highest_NQR_line_MHz": 0.293}, "Hf": {"Vzz_1e21_V_per_m2": -0.32, "asymmetry": 0.0, "isotope": "177Hf", "quadrupole_coupling_size_MHz": 26.1, "highest_NQR_line_MHz": 5.59}, "Zr": {"Vzz_1e21_V_per_m2": 2.15, "asymmetry": 0.51, "isotope": "91Zr", "quadrupole_coupling_size_MHz": 9.16, "highest_NQR_line_MHz": 2.63}, "Ge": {"Vzz_1e21_V_per_m2": 7.22, "asymmetry": 0.02, "isotope": "73Ge", "quadrupole_coupling_size_MHz": 34.2, "highest_NQR_line_MHz": 5.7}}}, "ground_state": {"method": "r²SCAN", "program": "dft", "energy_above_hull_meV_per_atom": 18, "magnetic_order": "ferromagnetic"}, "notes_on_the_results": {"notes": ["At Hf, Zr and Ge, a coarser mesh of k-points may change the gradient by up to a quarter, or by 0.04 × 10²¹ V/m² where it is small.", "The remaining notes are on the crystal's structure and ground state.", "DFT often gives a metal weak moments that the real one lacks, so this one's may not be real."]}, "run_times": {"this_property": ["r²SCAN single point with electric field gradients, 2 runs (10 atoms, spin-polarised): 46 s (980 k-points) and 89 s (1,920 k-points) on 16 vCPUs (AMD EPYC)."]}}